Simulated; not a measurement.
{"formula": "Pd5Se4", "space_group": "P2_1/c", "property": "orbital make-up of the electronic states", "method": {"name": "r²SCAN, with Löwdin's projections of the states", "program": "our DFT code", "known_error": "In our tests on 61 crystals, our DFT code and VASP agreed within 0.05 eV on a centre and 1 point on a share nine times in ten, but another choice of orbitals often changes a share by 10 to 60% of itself, and typically moves a centre by 0.1 eV, or by 0.3 for an early metal's d and 0.7 for a metal's p."}, "notes": ["Our DFT code projects the states on free atoms' orbitals, made orthogonal by Löwdin's method, and our own script averages over energy, so counts and shares are approximate.", "A shell's centre is the mean energy of the middle 80% of its filled states, over all its element's atoms, and its marks are the means around their 10% and 90% points. Its count includes its share of the bonds, so a formally empty shell has one too.", "Energies are from the Fermi level, and states are counted down to −12 eV, or −17 for Se 4p. A shell may have gaps between its marks, so its centre is a mean and needn't be a level. Weight in a distant band can pull a mark far out, and the centre too.", "Densities of states are of both spins, and are converged to about 5%, except beside narrow peaks and in dips. Those at the Fermi level are averaged over about 0.1 eV, so beside a steep edge they take in its tail.", "The rest of the states lies in shells that aren't named, such as most elements' outer s, or in no orbital, as between the atoms. Most metals' empty p shells aren't projected on, so their neighbours' counts and shares take in part of that weight.", "These states are calculated without spin–orbit coupling, which would split Se 4p."], "structure": {"cell": {"a": 6.683, "b": 4.633, "c": 11.202, "beta": 102.48}, "sites": [["Pd", "2a", 0, 0, 0], ["Pd", "4e", 0.2246, 0.1618, 0.676], ["Pd", "4e", 0.3293, 0.6706, 0.0034], ["Se", "4e", 0.0865, 0.1355, 0.3641], ["Se", "4e", 0.4865, 0.5458, 0.3561]], "relaxed_in": "r²SCAN", "starting_structure": "a calculated one from the Open Quantum Materials Database"}, "values": {"filled_shells": {"Pd 4d": {"electrons_per_atom": 9.1, "centre_eV": -3.07, "lower_mark_eV": -5.2, "upper_mark_eV": -1.5}, "Se 4p": {"electrons_per_atom": 4.3, "centre_eV": -3.89, "lower_mark_eV": -6.1, "upper_mark_eV": -0.9}}, "states_at_the_fermi_level_per_eV_per_atom": 0.39, "mean_states_per_eV_per_atom_in_ranges_from_the_fermi_level": {"−1.5 to 0 eV": 0.58, "−0.3 to 0 eV": 0.41, "0 to 0.3 eV": 0.43, "0 to 1.5 eV": 0.5}, "shares_at_the_fermi_level_percent": {"Pd 4d": 47, "Se 4p": 41, "the rest": 12}, "states_at_the_fermi_level_per_eV_per_atom_of_its_element": {"Pd 4d": 0.33, "Se 4p": 0.36}}, "ground_state": {"method": "r²SCAN", "program": "our DFT code", "energy_above_hull_meV_per_atom": 31, "magnetic_order": "none"}, "notes_on_the_results": {"notes": ["Within 1.5 eV of the Fermi level the density of states, per eV and atom and averaged over about 0.1 eV, is highest (1.17) at the lower end of that range. Within 1.5 eV of the Fermi level it is lowest (0.37) at +0.50 eV."]}, "run_times": {"this_property": ["Our DFT code, r²SCAN single point with density of states (18 atoms, 192 k-points, 840-point k-mesh for the density of states): 91 s on 16 vCPUs (AMD EPYC)."]}}